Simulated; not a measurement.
{"formula": "Nb3B4", "space_group": "Immm", "property": "vacancy", "of": {"defect": "B vacancy", "site": ["B", "4i", 0, 0, 0.4359], "charge": 0}, "method": {"name": "r²SCAN supercell, relaxed in a fixed cell", "program": "dft", "known_error": "In 25 pure metals the vacancy's energy was 0.3 eV from the measured one on average and up to 1.1 eV off; no alloy or metallic compound was checked, and of magnetic compounds only two oxides, whose O vacancies were 0.3 and 0.9 eV too high."}, "notes": ["It is in a supercell of 63 atoms that repeats every 9.4 Å.", "In the compound the chemical potential of B is at most its element's, and wherever it is lower, the vacancy costs less by as much.", "An element's sites are numbered in the order in which the structure lists them."], "values": {"formation_energy_with_its_atom_put_in_its_element_eV": 1.47, "the_same_with_no_atom_moved_eV": 1.54, "element_as": "α-rhombohedral B (space group R-3m)", "change_of_net_moment_muB": 0.0}, "structure": {"cell": {"a": 3.145, "b": 3.304, "c": 14.088}, "sites": [["Nb", "2a", 0, 0, 0], ["Nb", "4j", 0.5, 0, 0.185], ["B", "4i", 0, 0, 0.4359], ["B", "4j", 0.5, 0, 0.3675]], "relaxed_in": "r²SCAN", "starting_structure": "a calculated one from the Materials Project"}, "ground_state": {"method": "r²SCAN", "program": "dft", "energy_above_hull_meV_per_atom": 0, "magnetic_order": "none"}, "notes_on_the_results": {"notes": ["Of the sites that DFT relaxed, the cheapest is B1.", "Relaxing moves the nearest atoms: 3 B by 0.03 Å outwards on average.", "A learned potential (PET-OMat) gave DFT its first guesses, and found no other low minimum by pushing the atoms around this vacancy. Also relaxed: B2, 0.63 eV higher (its largest move is Nb's 0.05 Å)."]}, "run_times": {"this_property": ["The learned potential PET-OMat, relaxations of a supercell with a vacancy (62 atoms, 2 defect positions): 18 s on 16 vCPUs (Intel Xeon).", "r²SCAN relaxation in a fixed cell, 3 runs (3×3×3 k-mesh): from 67 s (63 atoms, 4 steps) to 3.3 min (62 atoms, 5 steps) on 16 vCPUs, summing to 7.3 min.", "r²SCAN single point, 8 runs: from 19 s (62 atoms, 3×3×3 k-mesh) to 1.9 min (62 atoms, 3×3×3 k-mesh, spin-polarised) on 16 vCPUs, summing to 8.9 min.", "r²SCAN single point (7 atoms, 243 k-points): 4 s on 4 vCPUs (Intel Xeon).", "Together these used 4.4 vCPU-hours.", "Its runs, timed or not, include those on the perfect crystal, but not any shared ones behind its element's energy."]}}